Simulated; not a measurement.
{"formula": "Y2Ti2Ge2N", "space_group": "I4/mmm", "property": "surface energy and work function", "of": {"face": "(1 0 1)", "termination": "half a plane of TiN, with Y at 0.67 Å beneath it as cut"}, "method": {"name": "r²SCAN on a slab", "program": "dft"}, "notes": ["The cut leaves half of one plane on each side, and a face that ends in a whole plane can have very different values.", "The cut breaks 12.4 Y–Ge (2.98 Å), 12.4 Y–Ti (3.26 Å), 6.2 Ti–Ge (2.81 Å), 6.2 Ti–Ti (2.92 Å), 3.1 Ti–N (2.06 Å) and 3.1 Y–N (2.52 Å) bonds per nm², for the two new faces together.", "The slab is bare and stoichiometric. A learned potential (PET-OMat) chose its cut and starting positions, from which r²SCAN relaxed it.", "The remaining notes are on the crystal's structure and ground state.", "r²SCAN can give a metal moments that are too large, or that the real one lacks, and can choose the wrong order."], "caution": "Some of these results are doubtful; see the notes after them.", "structure": {"cell": {"a": 4.123, "c": 15.04}, "sites": [["Y", "4e", 0, 0, 0.1679], ["Ti", "4c", 0, 0.5, 0], ["Ge", "4e", 0, 0, 0.3726], ["N", "2a", 0, 0, 0]], "relaxed_in": "r²SCAN", "starting_structure": "a calculated one from the Alexandria database", "slab": {"atoms": 42, "thickness_A": 11.9, "surface_cell": {"a": 4.12, "b": 15.6, "gamma": 90.0}}}, "values": {"surface_energy_J_per_m2": null, "work_function_eV": null}, "ground_state": {"method": "r²SCAN", "program": "dft", "energy_above_hull_meV_per_atom": 4, "magnetic_order": "ferromagnetic", "kind_of_order_is_decided_in_this_method": false}, "notes_on_the_results": {"notes": ["Those differ slightly, which adds to the error of any difference between the runs, and can by itself fail a check.", "The slab, or the cell that it's set against, may not have kept the crystal's state of spins and orbitals. So its figures are unreliable, and none is given as a value.", "The remaining notes are on the crystal's structure and ground state.", "The magnetic order is undecided, since the lowest states are too close to rank with confidence."], "on_the_method": {"known_error": "None applies, since it gives no value."}}, "run_times": {"this_property": ["The learned potential PET-OMat, first guess at the structure, which DFT may not use (7 atoms): 7 s on 4 vCPUs (AMD EPYC).", "The learned potential PET-OMat, screening and relaxations of candidate slabs, 3 runs (at most 96 atoms): from 25 s (1 face) to 2.6 min (12 faces) on 16 vCPUs, summing to 3.6 min.", "r²SCAN relaxation in a fixed cell, 10 runs (spin-polarised, cell with vacuum): from 33 s (14 atoms, 81 k-points, 6 steps) to 16 min (42 atoms, 25 k-points, 6 steps) on 16 vCPUs, summing to 53 min.", "r²SCAN single point, 13 runs (spin-polarised): from 36 s (14 atoms, 196 k-points, cell with vacuum) to 23 min (28 atoms, 84 k-points, cell with vacuum) on 16 vCPUs (Intel Xeon), summing to 92 min.", "r²SCAN relaxation in a fixed cell (28 atoms, 36 k-points, spin-polarised, cell with vacuum, 6 steps): 50 min on 16 vCPUs (Intel Xeon).", "Together these used 53 vCPU-hours.", "These runs were for 7 cuts of its faces together."]}}